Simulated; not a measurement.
{"formula": "Ca2PdAu3", "space_group": "Pmm2", "property": "optical response and colour of a metal", "method": {"name": "r²SCAN", "program": "dft", "known_error": "In our tests on 21 metals, its reflectance near 633 nm missed the measured one by 4 percentage points in the median, but by 19 to 28 in copper, TiN and AuAl₂, and in an earlier test by 38 in VN."}, "notes": ["The spectrum is that of independent particles, without local fields or spin–orbit coupling. The free electrons' damping isn't calculated, but taken as 0.1 eV. The transitions between bands are smeared by 0.1 eV, and their lifetimes, which would smooth peaks and dips, are left out.", "A reflectance is a flat surface's at normal incidence, and the colour is that of its mirror reflection in daylight. They and ε are means over polarisations. The film is free-standing and has that mean ε, and the sunlight is AM1.5G. The sphere is far smaller than the wavelength, and a value for a range is a mean over photon energy. The dip is the lowest clear local minimum from 390 to 750 nm, and its place is only rough.", "r²SCAN puts the filled d bands of Au too high, so any transitions from them begin too low, in a true metal by some tenths of an eV.", "The lowest plasmon is taken as the first energy at which ε₁ rises through zero with an ε₂ under 2, or under 5 if that zero is sharp. The strongest peak of energy loss can lie far higher. Over 8 eV ε₁ often grazes zero, so the plasmon can be many eV wide, and another zero could have counted. Its energy hasn't been tested against measurement."], "values": {"unscreened_plasma_energy_of_free_electrons_eV": 5.03, "least_unscreened_plasma_energy_over_polarisations_eV": 4.38, "polarisation_of_plasmon_and_onset": "along b", "lowest_plasmon_eV": 8.39, "interband_onset_eV": null, "reflectance_percent": {"450 nm": 43, "550 nm": 41, "633 nm": 44, "650 nm": 46}, "permittivity_at_633_nm": {"ε1": 0.2, "ε2": 7.0}, "dip_in_reflectance": {"wavelength_nm": 500, "reflectance_percent": 39}, "interband_ε2": {"0.5 eV": 28, "0.75 eV": 13, "1 eV": 12, "1.25 eV": 13, "1.5 eV": 14, "2 eV": 7.0, "3 eV": 11, "5 eV": 5.0}, "colour_CIELAB": {"L*": 70, "a*": 4, "b*": -2, "C*": 4}, "sunlight_absorbed_by_an_opaque_piece_percent": 45, "daylight_through_a_10_nm_film_percent": 42, "width_of_hyperbolic_range_eV": 0.0, "absorption_of_a_small_sphere_in_water_um2_per_um3": {"400 to 700 nm": 20, "700 to 1350 nm": 9.9}, "mean_interband_ε2_from_800_to_2500_nm": 14}, "structure": {"cell": {"a": 3.561, "b": 4.61, "c": 8.079}, "sites": [["Ca", "1a", 0, 0, 0], ["Ca", "1b", 0, 0.5, 0.4856], ["Pd", "1c", 0.5, 0, 0.3245], ["Au", "1c", 0.5, 0, 0.6517], ["Au", "1d", 0.5, 0.5, 0.162], ["Au", "1d", 0.5, 0.5, 0.8272]], "relaxed_in": "r²SCAN", "starting_structure": "a calculated one from the Alexandria database"}, "ground_state": {"method": "r²SCAN", "program": "dft", "energy_above_hull_meV_per_atom": 55, "magnetic_order": "none"}, "notes_on_the_results": {"notes": ["The free electrons' plasma energy is 5.03 eV (4.4 along a, 5.6 along b and 5.1 along c). The plasmon is given for light polarised along b, where the crystal conducts best. That polarisation's ε₁ first rises through zero at 2.21 eV, but with an ε₂ of 9.4 that is too damped to count as a plasmon. The lowest zero that is sharp, or has little loss, is the plasmon at 8.39 eV.", "Up to 8 eV, the mean ε₂ of the transitions between bands has local peaks of 15 at 1.4 eV and 12 at 2.8 eV. For light polarised along b, the ε₂ of the transitions between bands is already over 1 at 0.3 eV, the lowest energy that is looked at, so no onset is given. A clear window, in which it stays under 1 just above the plasmon, is looked for only where the plasmon lies under 5 eV.", "At 633 nm, by axis, ε is 8.4 + 5.0i along a, −3.2 + 8.4i along b and −4.6 + 7.7i along c. Depending on the polarisation, it reflects 28% along a, 49% along b and 54% along c, a contrast of 26 points.", "The absorption of a small sphere of it in water has no strong, clear peak between 0.5 and 5 eV, but rises to 79 μm² per μm³ by 5 eV. The sphere's plasmon needs ε₁ near −3.5 and a small ε₂.", "From 4.61 eV to 6.28 eV, ε₁ is negative for one polarisation and positive for another, and that is the widest of several such stretches. But to count as hyperbolic it has to be larger in size than ε₂ in both, and no such range is 0.05 eV wide. Within that stretch it comes nearest at 5.96 eV, where ε is 1.1 + 4.2i along a, −1.8 + 3.7i along b and −1.7 + 3.9i along c."]}, "run_times": {"this_property": ["r²SCAN single point with independent-particle optics (6 atoms, 432 k-points, 216-point k-mesh for the optics, 103 bands, k·p interpolation between the k-points): 87 s on 4 vCPUs (AMD EPYC)."]}}